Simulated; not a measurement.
{"formula": "HfV3O9", "space_group": "Cc", "property": "effective masses", "method": {"name": "r²SCAN+U without spin–orbit coupling or phonons, as the bare bands' conductivity masses, averaged over each edge's carriers at 300 K", "program": "The DFT code and BoltzTraP2 26.3.1"}, "notes": ["A carrier's mass is the harmonic mean over directions.", "The distance to the next band is the least at one k-point, among the states within 0.1 eV of the edge.", "A density-of-states mass is that of one band with both spins which would hold as many carriers.", "The moments are held in their order, which a real crystal may have lost at 300 K. Another order, even of nearly the same energy, can halve or double a heavy mass.", "These masses can depend strongly on the U, and with the same U two codes differed by a quarter in one of our tests. Real carriers in such a crystal may hop as small polarons, which are left out.", "Coordinates of k are in the reciprocal axes of the conventional cell.", "The remaining notes are on the crystal's structure and ground state.", "r²SCAN+U can choose the wrong magnetic order, or give one to a crystal that really has none.", "A U can give moments to a compound with one d electron that really has none, as it does the metal SrVO₃, and VO₂, whose ions really pair."], "caution": "Some of these results are doubtful; see the notes after them.", "values": {"electron_mass_mₑ": 1.4, "electron_masses_by_direction_mₑ": {"at 6° from c": 1.2, "at 6° from the normal to the bc plane": 1.4, "along b": 1.6}, "electron_density_of_states_mass_mₑ": 0.82, "effective_density_of_conduction_states_at_300_K_per_cm3": 1.9e+19, "conduction_bottom_at": "Γ", "distance_to_the_next_conduction_band_of_its_spin_eV": 0.4, "distance_to_the_conduction_bottom_of_the_other_spin_eV": 0.29, "hole_mass_mₑ": 8.6, "hole_masses_by_direction_mₑ": {"at 9° from [10−1]": 7.3, "along b": 8.9, "at 14° from [101]": 10}, "hole_density_of_states_mass_mₑ": 5.8, "effective_density_of_valence_states_at_300_K_per_cm3": 3.5e+20, "valence_top_at": "zone-boundary point k = (1, 0, 0)", "distance_to_the_next_valence_band_of_its_spin_eV": 0.0, "distance_to_the_valence_top_of_the_other_spin_eV": 2.4}, "structure": {"cell": {"a": 14.562, "b": 7.153, "c": 10.452, "beta": 126.57}, "sites": [["Hf", "4a", 0, 0.2433, 0], ["V", "4a", 0.1284, 0.4064, 0.8181], ["V", "4a", 0.2543, 0.0413, 0.7553], ["V", "4a", 0.3645, 0.3987, 0.6746], ["O", "4a", 0.0259, 0.3536, 0.8425], ["O", "4a", 0.091, 0.4554, 0.1606], ["O", "4a", 0.1451, 0.0828, 0.1007], ["O", "4a", 0.2005, 0.192, 0.8217], ["O", "4a", 0.2467, 0.4907, 0.5038], ["O", "4a", 0.3242, 0.1715, 0.6953], ["O", "4a", 0.3497, 0.1072, 0.4005], ["O", "4a", 0.4042, 0.4695, 0.3333], ["O", "4a", 0.4708, 0.3779, 0.6549]], "relaxed_in": "r²SCAN+U (U = 1 eV on V)", "starting_structure": "a calculated one from the Alexandria database"}, "ground_state": {"method": "r²SCAN+U", "program": "dft", "energy_above_hull_meV_per_atom": 51, "magnetic_order": "ferromagnetic", "kind_of_order_is_decided_in_this_method": false}, "notes_on_the_results": {"notes": ["The gap of these bands, 0.67 eV, is well under HSE06's, 1.84, but HSE06 can overstate the gaps of such compounds, so either may be the nearer.", "The remaining notes are on the crystal's structure and ground state.", "The magnetic order is undecided, since the lowest states are too close to rank with confidence."], "on_the_method": {"known_error": "We have no test on magnets or on bands as narrow as its holes', whose masses depend strongly on the functional and the U, and whose real carriers often hop as small polarons."}}, "run_times": {"this_property": ["r²SCAN+U single point with band energies, 5 runs (26 atoms, 96 k-points, spin-polarised): from 62 s (bands at 37 k-points) to 3.6 min (bands at 271 k-points) on 16 vCPUs (AMD EPYC), summing to 13 min.", "BoltzTraP2, band interpolation and Boltzmann transport (26 atoms, 6 bands, 352 irreducible k-points): 5 s on 4 vCPUs (AMD EPYC).", "Together these used 3.5 vCPU-hours."]}}